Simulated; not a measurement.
{"formula": "V5Pd", "space_group": "Cmmm", "property": "phonon-limited electrical resistivity", "method": {"name": "An attempt at harmonic phonons and their coupling to the electrons by linear response in r²SCAN, without spin–orbit coupling, and then at the Boltzmann equation, whose result our own script scales to the converged plasma energy", "program": "dft", "known_error": "In our tests it gave 0.35 to 1.6 times the measured resistivities of 37 compounds, and typically 0.85 times."}, "notes": ["Its metals are perfectly ordered here, and a real alloy of them may not be. The resistivity is the ordered model's. Scattering by disorder is left out, and can far outweigh the phonons', so the disordered alloy's may be many times higher.", "By Drude's formula, the resistivity is scaled from the plasma energy on the Fermi surface's mesh to the converged one. The mean free path isn't scaled, and its change with the mesh isn't given. With an eighth of the points on the mesh for the Fermi surface, the resistivity comes out within 1%, and the wire's differs by under 1%. The full mesh's density of states is within 3% of the converged one. The phonons' own mesh wasn't refined. At q = (0, 0, 0.5), q = (0, 1, 0), q = (0.5, 0.5, 0) and q = (0.5, 0.5, 0.5) in the reciprocal axes of the cell that is given, where a distortion would double the primitive cell, the phonons are merely interpolated, so an instability there could be missed."], "caution": "Some of these results are doubtful; see the notes after them.", "structure": {"cell": {"a": 4.349, "b": 12.336, "c": 3.035}, "sites": [["V", "2a", 0, 0, 0], ["V", "4i", 0, 0.3243, 0], ["V", "4j", 0, 0.166, 0.5], ["Pd", "2c", 0.5, 0, 0.5]], "relaxed_in": "r²SCAN", "starting_structure": "a calculated one from the Open Quantum Materials Database"}, "values": {"resistivity_300K_microohm_cm": null}, "ground_state": {"method": "r²SCAN", "program": "dft", "energy_above_hull_meV_per_atom": 23, "magnetic_order": "antiferromagnetic"}, "notes_on_the_results": {"notes": ["No value is given. The ground state has moments, which a run in PBEsol didn't keep, and this calculation is of the crystal without them.", "The run's numbers follow all the same. They may be far off.", "The DFT code relaxed the crystal again in r²SCAN, where its volume is 1.0% smaller. Linear response gave its harmonic phonons and their coupling to the electrons, on a mesh that stands for a supercell 12 Å wide. The electrons' smearing of 0.4 eV, with which the phonons were calculated, can hide a weak charge-density wave. For the sums over the Fermi surface, the phonons and their coupling were interpolated onto a much denser mesh.", "By the Boltzmann equation, phonons give a perfect crystal 27.2 μΩ cm at 300 K, as the inverse of its mean conductivity. It is 28.0 along a, 31.1 along b and 23.7 along c.", "Carriers, in r²SCAN: a plasma energy of 4.42 eV, 0.81 states per eV per atom at the Fermi level, and a root mean square speed of 0.35 × 10⁶ m/s. The plasma energy is a root mean square over directions. It is 4.27 along a, 4.21 along b and 4.76 along c.", "Scattering: λ = 0.48, and λ_tr = 0.48 with each collision counted by how much it turns the current. Half of λ_tr comes from phonons under 25.1 meV. The lifetime, by Drude's formula, is 9.19 fs.", "In μΩ cm, the resistivity is 1207 λ_tr over the square of the plasma energy in eV, times 0.92 for how fully 300 K excites the phonons, and times 1.01 for the rest: the current favours the states that scatter least, and the bands change within kT of the Fermi level. With only the temperature and the phonons' excitation changed, as in Ziman's formula, it rises by 0.385% per K at 300 K, and falls to 2.98 μΩ cm at 77 K, where that formula errs high. Half of the resistivity at 77 K comes from phonons under 19.8 meV.", "The mean free path, weighted by the current, is 4.02 nm. A square wire 8 nm wide along c, the best of three directions at right angles, would have 32.2 μΩ cm, if its walls scatter every electron diffusely. Wires in other directions may differ: in our two tests on cubic metals, they gave up to 7% more in NiAl, and about twice as much in ReO₃.", "The remaining notes are on the crystal's structure and ground state.", "The crystal lies 23 meV per atom above another structure of this formula, one built by analogy with a form of V₅Mn, in space group C2/m.", "Only some starts reach its moments, and DFT often gives such a metal moments that the real one lacks, so this one's may not be real."]}, "run_times": {"this_property": ["r²SCAN single point, 2 runs (6 atoms): 7 s (120 k-points) and 21 s (1,056 k-points) on 4 vCPUs (Intel Xeon).", "r²SCAN relaxation (6 atoms, 432 k-points, 6 steps): 24 s on 4 vCPUs (Intel Xeon).", "r²SCAN DFPT electron–phonon coupling with its ground state, Boltzmann resistivity and Eliashberg equations (6 atoms, 486 k-points, 18-point q-mesh, 9,216-point fine k- and q-mesh): 56 min on 60 vCPUs (Intel Xeon).", "Together these used 56 vCPU-hours."]}}